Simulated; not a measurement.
{"formula": "Ba2CuIrO6", "space_group": "I4/mmm", "property": "refractive index and optical absorption", "method": {"name": "r²SCAN by independent particles, moved to HSE06's gap, without excitons, local fields, phonons or spin–orbit coupling", "program": "dft", "known_error": "We have no test on magnets, and in our tests on 54 other crystals with direct gaps over 1.2 eV, it missed the refractive index measured below the gap by 3% on average."}, "notes": ["Spin–orbit coupling, which is left out, may change the gap and this spectrum.", "The onsets share the error of HSE06's gap. In our tests on 44 magnetic insulators of 3d metals, HSE06 missed the measured gap, mostly an edge of absorption, by 0.7 eV on average, and was usually too wide.", "The remaining notes are on the crystal's structure and ground state.", "The magnetic orders were compared without spin–orbit coupling, which is strong on Ir, and can change which is lowest.", "r²SCAN can choose the wrong magnetic order, or give one to a crystal that really has none."], "caution": "Some of these results are doubtful; see the notes after them.", "values": {"refractive_index_at_long_wavelengths": 2.75, "electronic_permittivity": 7.58, "refractive_index_at_589_nm": 3.51, "refractive_index_at_589_nm_by_polarisation": {"across c": 3.8, "along c": 2.88}, "birefringence_at_long_wavelengths": 0.436, "birefringence_at_589_nm": 1.06, "abbe_number": null, "onset_of_direct_absorption_at_1_per_μm_eV": 1.95, "onset_above_band_gap_eV": 0.13, "onset_of_direct_absorption_at_10_per_μm_eV": 2.27, "direct_absorption_at_589_nm_per_μm": 7.7, "efficiency_of_an_ideal_solar_cell_0.5_μm_thick_by_direct_absorption_percent": 22.8}, "structure": {"cell": {"a": 5.548, "c": 8.625}, "sites": [["Ba", "4d", 0, 0.5, 0.25], ["Cu", "2a", 0, 0, 0], ["Ir", "2b", 0, 0, 0.5], ["O", "4e", 0, 0, 0.2766], ["O", "8h", 0.2517, 0.2517, 0]], "relaxed_in": "r²SCAN", "starting_structure": "a calculated one from the Alexandria database"}, "ground_state": {"method": "r²SCAN", "program": "dft", "energy_above_hull_meV_per_atom": 14, "magnetic_order": "antiferromagnetic"}, "notes_on_the_results": {"notes": ["Every transition is moved up by 1.31 eV, which makes the least direct gap 1.88 eV, as in HSE06. The band gap in HSE06 is 1.82 eV, and without phonons nothing is absorbed between the two.", "The transition across r²SCAN's least direct gap is forbidden or nearly so: its Kane energy 2|p|²/m is under 0.01 eV. No transition at that point up to 3.0 eV higher has a mean Kane energy of 1 eV.", "The polarisations' onsets lie close together: their spread, from where one reaches 1 per μm to where all do, is 0.06 eV.", "Up to 9 eV, the mean ε₂, smoothed by 0.1 eV, has peaks of 9.8 at 2.6 eV, 9.4 at 3.0 eV, 8.8 at 3.7 eV and 4.3 at 6.1 eV.", "Light of 589 nm lies above the direct gap, so the index there is the real part of a complex one, which we haven't tested and which can change fast with the wavelength. The mean index rises by 0.8573 from 656 to 486 nm, for an Abbe number of 2.9, which doesn't count, since the crystal absorbs at or near those wavelengths.", "Sunlight (AM1.5G) offers 19.1 mA/cm² above the band gap of 1.82 eV, of which a film 500 nm thick on a mirror, with no reflection at its front, absorbs 16.3 by direct transitions. With only the radiative loss of a perfect absorber with that gap, a film's efficiency would be 22.8%. That is as uncertain as the absorption near the edge.", "The shift exceeds the gap that it corrects, so the strength of the absorption near the edge is uncertain. Where that absorption is strong, the index is uncertain too, even at long wavelengths. In a magnet one shift for all transitions is crude, and those within an ion's own shell, which colour many such crystals, are missing. Its magnetic order, with its orbitals, has less symmetry than the given structure, and so adds to any difference between polarisations. Domains, or warmth, would average that part out. If p, d or f levels of Ir form a band edge, spin–orbit coupling mixes them, which can brighten a weak or forbidden transition, though not one that parity forbids.", "The order of its spins splits polarisations that the given structure makes alike, so the spread of the onsets is unsure, and the birefringence may owe something to that order.", "HSE06 can hold up moments and open a false gap in a compound of a 4d or 5d metal that is really a metal, as many ruthenates and molybdates are.", "The remaining notes are on the crystal's structure and ground state.", "Without a U, the gap in r²SCAN of a compound with moments on an open d shell can be several times too narrow."]}, "run_times": {"this_property": ["HSE06 single point with band energies (20 atoms, 24 k-points, bands at 7 k-points, spin-polarised): 81 s on 16 vCPUs (Intel Xeon).", "r²SCAN single point with independent-particle optics (20 atoms, 500 k-points, 181 bands, k·p interpolation between the k-points, spin-polarised): 5.3 min on 16 vCPUs (Intel Xeon).", "r²SCAN single point with independent-particle optics (20 atoms, 500 k-points, 1 k-point for the optics, 56 empty bands, spin-polarised): 5.8 min on 16 vCPUs (Intel Xeon).", "Together these used 3.3 vCPU-hours."]}}